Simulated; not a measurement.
{"title": "the first reaction of H• near the Si–Si dimer bond of (*O)(*Si)(*SiH)SiH, on Si(100)-(2×1), with one H on each dimer atom", "sort": "an etchant's first reaction at a bond", "process": "chemical etching, by neutral molecules or atoms in a vacuum, with no ions, light or solvent", "equation": "the surface + H(g) → H (on its neighbour Si52), with the surface's Si44–Si52 parted", "notation": "A star marks an atom that is bound to the rest of the solid, a dot a dangling bond, and (g) one molecule or atom in the gas.", "surface": "Si(100)-(2×1), with one H on each dimer atom. An O atom was put into one of the reacting atom's bonds to the solid.", "molecules": ["H, hydrogen atom"], "method": {"slab": "The slab was cut from the bulk crystal, with 7 atomic layers and an H-capped back. The lowest 2 layers and their H are held. For this record DFT relaxed all but the 32 held atoms of the slab's 81 (Si₅₆H₂₄O), in a periodic cell of 10.87 by 10.87 Å at 90° (1.18 nm²) that is 25 Å high.", "dft": "Plane-wave PAW DFT, with a cutoff of 540 eV (around which the plane waves fade out), a 2×2 mesh of k-points shifted from Γ by 0.5 and 0.5 of a step, Gaussian smearing of 0.01 eV and a dipole correction. Each gas is one molecule in a box, at the same cutoff. Structures were converged on r²SCAN+rVV10's own forces, to 0.03 eV/Å unless a doubt says otherwise, by our optimiser, in which a learned potential only chooses the next point. Each energy is then a single point with a search for lower electronic states, magnetic ones included. The values in HSE06-D3(BJ), rev-vdW-DF2 and RPBE are such single points on r²SCAN+rVV10's structures, and not those methods' own minima or saddles. RPBE has no dispersion term, so can put a state that dispersion binds, as it does a large adsorbed molecule, far too high.", "search": "Paths were searched with the potential PET-MAD (PET-MAD-S 1.6, learned from r²SCAN without spin), with D3(BJ) added. From 2 choices of reacting atoms it relaxed 80 poses with the bonds half made, tried to climb from 4 of them to saddles, and drove the bonds from 10 other starts, and found 6 paths, repeats included. The choices were of these sorts: at the reacting atom; at its neighbour. One of the lowest paths was then tried in DFT. A lower path, or another reaction altogether, may exist. Any barrier between the gas and the path's start wasn't searched for in DFT. Beside those counts, a second search from 26 new starts, with another learned potential, offered DFT no further path. Paths that begin after some other reaction were refused.", "clusters": "A value “on a cluster” is the slab's in HSE06-D3(BJ), plus the named method's less HSE06-D3(BJ)'s on H17Si9, which is cut from each structure around the reacting atoms, with H on its 12 cut bonds. A gas is its own cluster. Those runs are the DFT code's, all-electron and scalar-relativistic, with the functionals in x2c-TZVPPall with added diffuse functions, and with no counterpoise correction. CCSD(T) is on restricted Hartree–Fock orbitals, with a frozen core and frozen natural orbitals, in x2c-TZVPPall, and MP2 adds the step to x2c-QZVPPall with diffuse functions, without extrapolating. Whatever the cluster leaves out, such as most of a molecule's binding by dispersion, stays the hybrid's. As a test of the cut, the change from r²SCAN+rVV10 to HSE06-D3(BJ) in the reaction energy differs by 0.03 eV between cluster and slab, or 3% of that value.", "zero_point_terms": "They are harmonic, from the vibrations of 7 atoms at and around the reacting bonds, with all the others held.", "warnings": "The optimiser's points go through the program's interface for dynamics, which can warn of a trajectory's energy whenever the search jumps to an unrelated structure. A real change of electronic state at a given structure shows against its single point, and is then listed as a doubt."}, "known_errors": ["For five abstractions of H from silanes and germane by H or Br atoms in the gas, whose measured activation energies are 0.03 to 0.22 eV, r²SCAN+rVV10 and HSE06-D3(BJ) gave no barrier, and CCSD(T) on r²SCAN+rVV10's paths was 67% too low, so all missed our mark. The highest step of one atom's removal didn't predict the measured activation energies of eight whole etches of Si and SiO₂, and missed our mark. Three of those, all by halogens or their atoms, had a stage for which no path to a stable product was found, and the other five were off by 0.8 eV on average (about 80%).", "In a random 44 steps with a whole barrier, a harder search from another seed moved that by a mean 0.04 eV (3%), and lowered no highest saddle by over 0.05 eV, but in two it found only a barrier 0.3 or 0.5 eV (5 or 48%) higher. Of eight with a partial or stray path, it lowered one by 1.05 eV (75% of those barriers' mean). Of 11 with no barrier, it gave a saddle in one. ", "Energies are electronic ones, extrapolated to no smearing, with no zero-point, thermal or entropy terms and no spin–orbit coupling. They hold for this slab and coverage, and the slab's size wasn't varied for this case.", "Only this bond was searched, so the etchant may react more easily at another. "], "doubts": ["Semilocal DFT spreads an unpaired electron too widely, which usually lowers a radical's barriers, and can remove them.", "This is the flat monohydride, whereas a wafer that was last cleaned in HF is rougher and richer in H.", "Some of these results are doubtful; see the notes after them."], "reacting_bonds": {"mechanism_searched": "A search for the cleavage of just this bond found no path from the whole etchant and surface. So this one asked only for the radical's binding to either of its atoms, and the equation tells what followed. A further try then did find a path for that cleavage, which has a record of its own.", "how_the_search_began": "at its neighbour", "bonds_to_form": ["Si52–H82"]}, "outcome": "No barrier was found along this path. DFT followed it downhill to the reacted state. It starts 0.07 eV below the reactants apart, with the gas's nearest atom 2.5 Å from one of the surface's.", "values": [{"quantity": "barrier from the path's start to its end", "definition": "No saddle was found, in r²SCAN+rVV10. The other methods didn't test that.", "eV": {"r²SCAN+rVV10": 0.0}}, {"quantity": "reaction energy", "definition": "The energy of the path's end less that of the reactants apart. It's negative where the step releases energy. The product is the minimum in which this path ends, and may not be the lowest.", "eV": {"r²SCAN+rVV10": -0.96, "CCSD(T) on a cluster": -0.85, "HSE06-D3(BJ)": -0.89, "rev-vdW-DF2": -1.06, "RPBE": -0.84, "ωB97M-V on a cluster": -0.91}, "agreement": "The slab's 3 methods with dispersion agree on the sign, and span 0.17 eV, or 18% of r²SCAN+rVV10's value. RPBE, without dispersion, has the same sign as r²SCAN+rVV10.", "zero_point_term_to_add_eV": {"r²SCAN+rVV10": 0.18}}], "states": {"about": "All of these are r²SCAN+rVV10's, unless a key names another method. An atom's number is its place in the cell, and a bonded neighbour is any atom within about 1.3 times the sum of the covalent radii, which at a saddle can be a mere contact. Energies count from the surface before the step, with any arriving gas far away. Stiff vibrations are the harmonic ones above 1300 cm⁻¹, of the atoms around the reacting bonds alone. Bader's charges are left out where their basins were doubtful, and on a slab with covalent bonds between like atoms, where their signs can mislead. Löwdin's are on another scale, and are too positive by the electrons that their orbitals miss, as their mean shows. Atoms' moments are Hirshfeld's. A slab's gap and edges are those of the whole thin slab at its k-points, surface states and underside included, so they aren't the material's own. Those points omit Γ, so they can overstate even the slab's gap, and serve only to compare states. The dipole is the whole cell's, and is positive where its positive end is on top.", "in_order": [{"state": "the surface before the step", "is": "a minimum", "stiff_vibrations_per_cm": [2151, 2177], "bonded_neighbours_Å": {"Si52": "H76 1.49, Si44 2.35, Si43 2.37, Si49 2.41"}, "loewdin_charges_e": {"Si52": 0.1, "mean of all atoms": 0.04}, "gap_eV": {"r²SCAN+rVV10": 1.85, "HSE06-D3(BJ)": 2.28}, "band_edges_from_the_vacuum_eV": {"r²SCAN+rVV10": {"highest_filled": -5.33, "lowest_empty": -3.48}, "HSE06-D3(BJ)": {"highest_filled": -5.58, "lowest_empty": -3.29}}, "dipole_e_Å": 0.01}, {"state": "the arriving gas", "is": "an atom of H", "bonded_neighbours_Å": {"H82": "none"}, "loewdin_charges_e": {"H82": 0.0, "mean of all atoms": 0.0}, "moments_muB": {"molecule": 1.0, "H82": 1.0}}, {"state": "the path's start", "is": "no minimum, but the point from which DFT's free relaxation began, as the potential's search placed it", "energy_eV": -0.07, "lengths_Å": {"Si52–H82": 3.22}}, {"state": "the path's end", "is": "a minimum", "energy_eV": -0.96, "lengths_Å": {"Si52–H82": 1.51}, "stiff_vibrations_per_cm": [2056, 2164, 2171], "bonded_neighbours_Å": {"Si52": "H76 1.49, H82 1.51, Si43 2.39, Si49 2.40", "H82": "Si52 1.51"}, "loewdin_charges_e": {"Si52": 0.18, "H82": -0.07, "mean of all atoms": 0.04}, "moments_muB": {"cell": 1.0, "Si44": 0.46}, "gap_eV": {"r²SCAN+rVV10": 0.85, "HSE06-D3(BJ)": 1.16}, "dipole_e_Å": -0.04, "other_bonds_since_the_reactants": "Si44–Si52 parted"}]}, "structures": {"about": "Positions in Å of the reacting groups and the atoms that hold them, with the vacuum along +z. The minima and saddles are r²SCAN+rVV10's. The slab is periodic in its plane, so two bonded atoms may be printed a cell apart.", "the path's start": "Si43 4.00 1.47 13.78; Si44 6.77 4.15 13.71; Si49 3.59 5.10 15.27; Si52 5.05 3.20 15.01; H76 5.57 2.73 16.32; H82 3.68 2.79 17.89", "the path's end": "Si43 4.00 1.48 13.81; Si44 6.82 4.19 13.62; Si49 3.52 5.18 15.30; Si52 4.59 3.04 15.52; H76 5.94 2.98 16.13; H82 3.68 2.55 16.62"}, "notes_on_the_results": {"doubts": ["By the path's end, Si44–Si52 parted too. The search didn't ask for that, and the energies include it."]}, "run_times": ["relaxations with the learned potential PET-MAD and D3(BJ) (81 atoms): 50 s on 8 vCPUs (Intel Xeon).", "r²SCAN+rVV10 relaxation, with the learned potential PET-MAD choosing the steps, 5 runs (81 to 82 atoms): 31 to 235 s each on 16 vCPUs (AMD EPYC).", "r²SCAN+rVV10 single point, with a search for lower electronic states, 9 runs (81 to 82 atoms): 103 to 329 s each on 16 vCPUs (AMD EPYC, Intel Xeon).", "search for the step's paths with the learned potential PET-MAD and D3(BJ), 2 runs (82 atoms): 216 to 759 s each on 16 vCPUs (AMD EPYC, Intel Xeon).", "starts for a second search with the learned potential PET-MAD and D3(BJ), 2 runs (82 atoms): 117 to 173 s each on 8 vCPUs (AMD EPYC).", "searches for saddles and their ends with a learned potential, and not DFT, 2 runs (82 atoms): 27 to 130 s each on one shared H100.", "r²SCAN+rVV10 relaxation of a molecule in the DFT code, with the learned potential PET-MAD choosing the steps (1 atoms): 45 s on 8 vCPUs (Intel Xeon).", "r²SCAN+rVV10 single point of a molecule in the DFT code, with a search for lower electronic states (1 atoms): 28 s on 8 vCPUs (AMD EPYC).", "r²SCAN+rVV10 search for saddles and their ends in the DFT code, with the learned potential PET-MAD choosing the steps, 2 runs (82 atoms): 395 to 1,738 s each on 16 vCPUs (AMD EPYC).", "search for the lowest product with the learned potential PET-MAD and D3(BJ) (82 atoms): 216 s on 16 vCPUs (AMD EPYC).", "rev-vdW-DF2 single point of a molecule in the DFT code, with a search for lower electronic states (1 atoms): 44 s on 8 vCPUs (Intel Xeon).", "RPBE single point of a molecule in the DFT code, with a search for lower electronic states (1 atoms): 71 s on 8 vCPUs (Intel Xeon).", "HSE06-D3(BJ) single point of a molecule in the DFT code, with a search for lower electronic states (1 atoms): 74 s on 8 vCPUs (Intel Xeon).", "ωB97M-V single point of a molecule in the DFT code, with a search for lower electronic states (1 atoms): 35 s on 8 vCPUs (AMD EPYC).", "rev-vdW-DF2 single point, with a search for lower electronic states, 4 runs (81 to 82 atoms): 31 to 136 s each on 16 vCPUs (AMD EPYC, AMD EPYC 9R45, Intel Xeon).", "RPBE single point, with a search for lower electronic states, 4 runs (81 to 82 atoms): 25 to 130 s each on 16 vCPUs (AMD EPYC, Intel Xeon).", "HSE06-D3(BJ) single point, with a search for lower electronic states (81 atoms): 14 s on one H200.", "ωB97M-V single point, with a search for lower electronic states (81 atoms): 44 s on one H200.", "HSE06-D3(BJ) single point, with a search for lower electronic states, 3 runs (82 atoms): 231 to 691 s each on 16 vCPUs (Intel Xeon).", "ωB97M-V single point, with a search for lower electronic states, 2 runs (82 atoms): 1,515 to 1,626 s each on 16 vCPUs (AMD EPYC, Intel Xeon).", "r²SCAN+rVV10 force constants by finite differences in the DFT code, 5 runs (81 to 82 atoms): 322 to 1,648 s each on 16 vCPUs (AMD EPYC, AMD EPYC 9755, Intel Xeon).", "r²SCAN+rVV10 force constants by finite differences in the DFT code (1 atoms): 167 s on 8 vCPUs (Intel Xeon).", "single points of a molecule or a capped cluster in HSE06-D3(BJ), ωB97M-V, r²SCAN+rVV10, in a triple-zeta basis, in the DFT code, 5 runs (1 to 26 atoms): 4 to 77 s each on 8 vCPUs (AMD EPYC, AMD EPYC 9755, Intel Xeon).", "CCSD(T) of a molecule or a capped cluster in a triple-zeta basis, with MP2 in a quadruple-zeta one, in the DFT code, 2 runs (25 to 26 atoms): 176 to 1,031 s each on 32 vCPUs (AMD EPYC 9755).", "CCSD(T) of a molecule or a capped cluster in a triple-zeta basis, with MP2 in a quadruple-zeta one, in the DFT code (1 atoms): 3 s on 8 vCPUs (AMD EPYC).", "search for open lines to the bond with the learned potential PET-MAD and D3(BJ) (82 atoms): 241 s on 16 vCPUs (AMD EPYC).", "r²SCAN+rVV10 search for a direct attack in the DFT code, with the learned potential PET-MAD choosing the steps, 5 runs (82 atoms): 526 to 1,471 s each on 16 vCPUs (AMD EPYC, Intel Xeon).", "first guesses at the step's saddles with the learned potential PET-MAD and D3(BJ) (82 atoms): 172 s on 16 vCPUs (AMD EPYC).", "relaxations with a learned potential, and not DFT (82 atoms): 24 s on one shared H100.", "checks of the proposed structures with the learned potential PET-MAD and D3(BJ) (82 atoms): 14 s on 8 vCPUs (AMD EPYC).", "search for an intact product with the learned potential PET-MAD and D3(BJ) (82 atoms): 432 s on 16 vCPUs (AMD EPYC).", "CCSD(T) of a molecule or a capped cluster in a triple-zeta basis, with MP2 in a quadruple-zeta one, in the DFT code, 2 runs (19 to 20 atoms): 82 to 179 s each on 16 vCPUs (AMD EPYC)."]}